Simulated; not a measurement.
{"formula": "Nb3Fe7CoAl", "space_group": "P3m1", "property": "magnetocrystalline anisotropy and orbital moments", "method": {"name": "r²SCAN with spin–orbit coupling, in the projected form, by second variation, summed by tetrahedra, without the spins' canting", "program": "dft", "known_error": "On 20 ferromagnetic metals in our tests, given their measured structures and orders, it had the measured easy direction for 16 and the anisotropy constant within a factor of two for 10, but another order can reverse its sign. r²SCAN has no unique form for spins that can tilt. On 60 random magnets with small cells, in the DFT code but with smearing, older PAW data and coarser k-meshes, the spin–orbit part in its multicollinear form, which we trust less, differed from the projected form's by a median of 21%, and had the other sign for 6."}, "notes": ["The anisotropy is for 0 K, and includes the dipolar energy. We haven't tested the orbital moments against measurements.", "An element's sites are numbered as they come in the structure.", "The remaining notes are on the crystal's structure and ground state.", "r²SCAN puts the magnetic metals Cr, Fe and Co too low in energy beside many of their compounds, so one that has been made can seem unstable, most of all where that element is among its competing phases.", "r²SCAN can give a metal moments that are too large, or that the real one lacks, and can choose the wrong order."], "values": {"anisotropy_constant_MJ_per_m3": -0.51, "anisotropy_energy_meV_per_magnetic_atom": -0.064, "easy_plane_at_right_angles_to": "c", "direction_is_clear_of_the_k_point_error": true, "field_that_turns_it_out_of_the_plane_T": 1.1, "spin_magnetisation_T": 1.2, "orbital_moments_μB": {"spins along c": {"Nb1": -0.016, "Nb2": 0.006, "Nb3": -0.002, "Fe1": 0.045, "Fe2": 0.045, "Fe3": 0.043, "Co": 0.075, "Al": -0.003}, "spins along a": {"Nb1": -0.017, "Nb2": 0.001, "Nb3": -0.007, "Fe1": 0.045, "Fe2": 0.048, "Fe3": 0.048, "Co": 0.068, "Al": -0.004}}}, "structure": {"cell": {"a": 4.851, "c": 7.863}, "sites": [["Nb", "1a", 0, 0, 0], ["Nb", "1a", 0, 0, 0.3849], ["Nb", "1b", "1/3", "2/3", 0.5056], ["Fe", "1c", "2/3", "1/3", 0.4416], ["Fe", "3d", 0.4971, 0.5029, 0.1897], ["Fe", "3d", 0.8349, 0.1651, 0.6955], ["Co", "1c", "2/3", "1/3", 0.9428], ["Al", "1b", "1/3", "2/3", 0.8817]], "relaxed_in": "r²SCAN", "starting_structure": "a calculated one, made by putting other elements into a structure from the Materials Project or the Crystallography Open Database and relaxing it with the learned potential PET-OMat"}, "ground_state": {"method": "r²SCAN", "program": "dft", "energy_above_hull_meV_per_atom": 64, "magnetic_order": "ferrimagnetic"}, "notes_on_the_results": {"notes": ["Spin–orbit coupling is added to the collinear state by second variation. In r²SCAN the spin moments within atomic spheres are Nb1 −0.66, Nb2 −0.24, Nb3 −0.42, Fe1 2.57, Fe2 2.50, Fe3 2.52, Co 1.77, Al −0.08 μB. The magnetic atoms are taken to be those of Fe1, Fe2, Fe3 and Co.", "The spins lie in the plane at right angles to c. Along c they cost 0.064 meV per magnetic atom more, so K = −0.51 MJ/m³, to within about 0.03 from the k-points and how they are summed.", "In meV per magnetic atom, the energy along a less that along c is made of −0.048 from spin–orbit coupling in second variation with smearing, −0.009 from removing the smearing and −0.007 from the dipolar fields between the atoms (without a sample's shape). Half the change in each element's spin–orbit energy is Nb −0.011, Fe −0.018, Co −0.019, Al +0.000. That splits what two elements cause together equally between them, and would add up to the first part if second order were exact.", "Orbital moments are means over a site's atoms, projected on orthogonalised (Löwdin) atomic orbitals, in second variation, and positive where parallel to the atom's spin.", "As a magnet it has no easy axis, and so no magnetic hardness.", "The dipolar part is summed over the spin density of the run without spin–orbit coupling. It leaves out each atom's field on itself, taking an atom to be all the points that lie nearest to it.", "In its projected form, r²SCAN sees the spin density only along the direction that is being tested, so a tilt of the spins away from that direction has no exchange field. Symmetry lets the spins cant when they lie along some of these directions. The projected form leaves out the energy of that canting, which can exceed the whole anisotropy, and reverse its sign.", "The finest k-mesh has 2,304 points. The directions' energies are summed on it by tetrahedra, which have no smearing but converge more slowly with the k-mesh. The density, the spin and orbital moments and the elements' shares have a Gaussian smearing of 0.1 eV. The PAW data and the cutoff, of 561 eV, are the defaults of the DFT code."]}, "run_times": {"this_property": ["r²SCAN single point (12 atoms, 288 k-points, spin-polarised): 48 s on 4 vCPUs (Intel Xeon).", "NumPy and SciPy, dipolar sum over the spin density: 7 s on 4 vCPUs (Intel Xeon).", "r²SCAN single point with force-theorem magnetic anisotropy, continued from the converged state (12 atoms, 288 k-points, 2,304-point k-mesh for the non-self-consistent bands, spin-polarised): 7.1 min on 4 vCPUs (Intel Xeon).", "Together these used 32 vCPU-minutes."]}}